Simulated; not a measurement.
{"property": "hyperfine couplings of a paramagnetic defect, as ESR and ENDOR would see them", "host": "wurtzite ZnO", "formula": "ZnO", "defect": "an interstitial N", "symbol": "N_i", "charge": 2, "spin_S": "1/2", "method": "Every coupling is calculated by DFT, and not measured, in the plane-wave PAW program VASP 6.6.1 (a patched build), with the tensors as in Szász, Hornos, Marsman and Gali (Phys. Rev. B 88, 075202). Each is under its method's name: the screened hybrid HSE06; DD-PBE0, an unscreened hybrid with a share of 1/ε∞ = 0.229 of exact exchange (with ε∞ from r²SCAN in our DFT code); the meta-GGA r²SCAN; or the GGA PBEsol. With less exact exchange a trapped carrier tends to spread further. The cell has 140 sites, on r²SCAN's lattice from our DFT code, with the Γ point alone, a cutoff of 400 eV and the PAW files N, O and Zn_GW. The starting structure and the spin came from an earlier search over sites, shapes and spins, in r²SCAN and HSE06 in our DFT code. HSE06 relaxed it at that spin, aiming at forces under 0.05 eV/Å. Each method was then made self-consistent at that one structure and spin, from HSE06's orbitals. To show the one k-point's error, which is probably smaller in the hybrids, PBEsol was also run on a 2×2×2 Monkhorst–Pack mesh. The contact term includes VASP's perturbative term for the core's polarisation at N and O, which VASP finds with a GGA's potential in every method. It leaves out the frozen core's polarisation at Zn. The calculation is scalar-relativistic, with no spin–orbit coupling, and so has no g shift and no orbital term. It has no vibrations either. Nuclear spins, moments and abundances are from EasySpin's table, after Stone (IAEA INDC(NDS)-0658 and 0650). For Zn the quadrupole moment is from Stone's later table (INDC(NDS)-0833).", "lab_check": "For nuclei other than transition-metal guests' own, the method passed its check against 73 measured couplings of 45 centres: HSE06's median error in a coupling's size was 7%, with 65 within 30%. DD-PBE0's was 7%, r²SCAN's 10% and PBEsol's 19%. HSE06's median error in 16 measured quadrupole couplings' sizes was 8%, and 58 of 71 centres had the point group of their source's model. Signs weren't checked, and many of the measured values were read from abstracts or from others' tables. Another 8 measured centres have no finished calculation.", "known_error": "In tests in HSE06 on a few centres, the largest coupling of the atom with the most spin changed by up to 7% in a cell twice as large (5 centres, in SiC, AlN, Si₃N₄ and HfO₂), by up to 3% with a higher cutoff and finer grids (9 centres), and by under 1% when relaxed further (10). In the first two of those tests, weaker couplings changed by up to 11% and 6%. All of those were at the Γ point. For five more centres in smaller cells of InGaZnO₄, In₂O₃ and ZnO, three of them at a mean-value point, the higher cutoff and finer grids changed none by over 4%. In narrower gaps the spin reaches further, and the errors are larger: for Se⁺ in Si, in PBEsol, 512 sites on a mesh changed the nearest Si's coupling by about 20%, and a weaker one by over a factor of two. Each PAW file was tested on a few small radicals or free ions, against all-electron X2C in PySCF in the same functional, with the coupling's operator by our own code. Each isotope below has VASP's error in a for the worst test with s-like spin, and for the worst with pure p or d spin, whose a comes from polarisation alone, where there was such a test. Those errors are percentages of the all-electron HSE06 value, and a positive one lies on the side away from zero. With p or d spin, much of r²SCAN's and PBEsol's difference from HSE06 in a is this error in the core's treatment, so b and the atoms' spins compare the functionals more fairly. The field gradients weren't tested in that way. Quadrupole couplings of B, Zn, Ga, Ge and In may be somewhat off. Searching 47 defects again, with three times the random moves, found a state that was over 0.1 eV lower at 5 of their 154 stable charges (3%), all in oxides.", "definitions": "Couplings are for H = S·A·I, with the state's whole spin S, and include the sign of the isotope's magnetic moment. The isotropic part a is the contact term. The axial part b is half of the dipolar principal value of largest size, so an axial tensor has a + 2b along its axis and a − b across it. At g = 2, 28.0 MHz splits a line by 1 mT. Vzz is the electric field gradient's principal value of largest size, and η is |Vxx − Vyy|/|Vzz|. In the methods other than HSE06, b and Vzz are from the principal values whose axes lie nearest to HSE06's. An atom's spin is the net spin, in electrons, of all the space that is nearer to it than to any other atom, so a vacancy's is shared among its neighbours. The parts by angular momentum are those within its PAW sphere, which misses much of a diffuse orbital and can take in some of a neighbour's. Places are in Å from the defect's middle. They and the axes are in the Cartesian frame of the primitive cell below. A small v is a vacancy.", "notes": ["In the search this charge was never the lowest, at any Fermi level in the gap, so it would be seen only out of equilibrium, as after light or irradiation."], "structure_in_HSE06": {"in_words": "One N lies between the sites, with 2 O at 1.33 to 1.36 Å and 1 Zn at 1.97 Å. Of the host's other atoms, these have drawn apart: Zn–O from 1.97 to 3.04 Å and O–Zn from 1.98 to 3.35 Å.", "atoms_as_element_x_y_z_spin": ["N 0.00 0.00 0.00 0.66", "O 0.01 1.33 0.08 0.16", "O 0.00 -0.45 -1.29 0.13", "Zn 0.00 -1.42 1.37 0.00", "Zn 0.00 1.41 -2.12 0.00", "O -1.70 -2.02 0.60 0.01", "O 1.70 -2.02 0.60 0.01"]}, "spin_on_all_atoms_by_element": {"HSE06": {"N": 0.66, "O": 0.32, "Zn": 0.03}, "DD-PBE0": {"N": 0.66, "O": 0.32, "Zn": 0.03}, "r²SCAN": {"N": 0.64, "O": 0.32, "Zn": 0.03}, "PBEsol": {"N": 0.6, "O": 0.35, "Zn": 0.05}, "PBEsol on the mesh": {"N": 0.6, "O": 0.35, "Zn": 0.05}}, "isotopes": {"¹⁴N": {"I": "1", "γ/2π_MHz/T": 3.078, "Q_barn": 0.02044, "natural_abundance_percent": 99.632, "tests_on_radicals": {"with s-like spin": {"all_electron_a_in_HSE06_MHz": 127, "VASP's_error_percent": {"HSE06": 2, "r²SCAN": 13, "PBEsol": 5}}, "with pure p spin": {"all_electron_a_in_HSE06_MHz": 26.2, "VASP's_error_percent": {"HSE06": 6, "r²SCAN": 67, "PBEsol": 22}}, "VASP's_error_in_b_in_HSE06_percent": 3}}, "¹⁷O": {"I": "5/2", "γ/2π_MHz/T": -5.774, "Q_barn": -0.0256, "natural_abundance_percent": 0.038, "tests_on_radicals": {"with s-like spin": {"all_electron_a_in_HSE06_MHz": -275, "VASP's_error_percent": {"HSE06": 3, "r²SCAN": 15, "PBEsol": 6}}, "with pure p spin": {"all_electron_a_in_HSE06_MHz": -58.8, "VASP's_error_percent": {"HSE06": 5, "r²SCAN": 69, "PBEsol": 19}}, "VASP's_error_in_b_in_HSE06_percent": 2}}, "⁶⁷Zn": {"I": "5/2", "γ/2π_MHz/T": 2.669, "Q_barn": 0.122, "natural_abundance_percent": 4.1, "tests_on_radicals": {"with s-like spin": {"all_electron_a_in_HSE06_MHz": 577, "VASP's_error_percent": {"HSE06": -2, "r²SCAN": -1, "PBEsol": 0}}, "VASP's_error_in_b_in_HSE06_percent": 3}}}, "about_the_shells": "No symmetry was imposed on the runs. The approximate point group has those of the crystal's operations that keep the nearby atoms within 0.07 Å (0.2 Å in a flexible network, if its bonds match), and the main spins and their couplings within 15%, in HSE06 or on a mesh if one was run. Spins and tensors are averaged over it, since the supercell and its k-point often have less symmetry than the defect. Where they split like nuclei by more than that, the group found is too low. A shell is the nuclei of one element that lie about as far from the defect's middle and whose principal values match within about 5% of the largest, by symmetry or by chance. Its values are their mean, and its place, neighbours and axis are those of one of them. Only the defect's own atoms, those with the most spin and the most strongly coupled are given, and none that lies nearly as close to the defect's image in the next cell. The values are for one frozen structure, whose spin can be gathered on fewer atoms than ESR finds. A real centre that hops or tunnels between like distortions shows their average, and one on another of the host's sites may differ.", "approximate_point_group": "Cs", "shells": [{"nucleus": "¹⁴N", "count": 1, "role": "the defect's own and the one with the most spin in HSE06", "place_Å": "0.00 0.00 0.00", "neighbours": "2 O at 1.33 to 1.36 Å and 1 Zn at 1.97 Å", "spin_on_each_atom": {"HSE06": 0.66, "DD-PBE0": 0.656, "r²SCAN": 0.644, "PBEsol": 0.596, "PBEsol on the mesh": 0.596}, "spin_in_its_sphere_in_HSE06": {"s": 0.024, "p": 0.483}, "isotropic_a_MHz": {"HSE06": 44.9, "DD-PBE0": 43.2, "r²SCAN": 62.2, "PBEsol": 26.9, "PBEsol on the mesh": 26.6}, "core's_part_of_a_in_HSE06_MHz": -40.7, "axial_b_MHz": {"HSE06": 41.1, "DD-PBE0": 40.9, "r²SCAN": 41.1, "PBEsol": 36.3, "PBEsol on the mesh": 36.4}, "principal_values_in_HSE06_MHz": [127, 4.49, 3.19], "axis_of_b_in_HSE06": "1.00 0.00 0.00", "quadrupole_coupling_eQVzz/h_MHz": {"HSE06": 5.07, "DD-PBE0": 5.07, "r²SCAN": 5.1, "PBEsol": 5.01, "PBEsol on the mesh": 5.03}, "η_in_HSE06": 0.41}, {"nucleus": "¹⁷O", "count": 1, "place_Å": "0.01 1.33 0.08", "from_the_nearest_atom_with_the_most_spin_Å": 1.33, "neighbours": "1 N at 1.33 Å and 3 Zn at 2.15 to 2.20 Å", "spin_on_each_atom": {"HSE06": 0.158, "DD-PBE0": 0.158, "r²SCAN": 0.159, "PBEsol": 0.165, "PBEsol on the mesh": 0.163}, "spin_in_its_sphere_in_HSE06": {"s": 0.003, "p": 0.124}, "isotropic_a_MHz": {"HSE06": -19.7, "DD-PBE0": -18.8, "r²SCAN": -30.0, "PBEsol": -9.32, "PBEsol on the mesh": -9.4}, "core's_part_of_a_in_HSE06_MHz": 23.3, "axial_b_MHz": {"HSE06": -30.7, "DD-PBE0": -30.7, "r²SCAN": -30.3, "PBEsol": -29.7, "PBEsol on the mesh": -29.3}, "principal_values_in_HSE06_MHz": [-81.2, 12.4, 9.6], "axis_of_b_in_HSE06": "1.00 0.00 0.00", "quadrupole_coupling_eQVzz/h_MHz": {"HSE06": -11.3, "DD-PBE0": -11.3, "r²SCAN": -11.1, "PBEsol": -10.3, "PBEsol on the mesh": -10.2}, "η_in_HSE06": 0.35}, {"nucleus": "¹⁷O", "count": 1, "place_Å": "0.00 -0.45 -1.29", "from_the_nearest_atom_with_the_most_spin_Å": 1.36, "neighbours": "1 N at 1.36 Å and 1 Zn at 2.04 Å", "spin_on_each_atom": {"HSE06": 0.131, "DD-PBE0": 0.132, "r²SCAN": 0.134, "PBEsol": 0.144, "PBEsol on the mesh": 0.142}, "spin_in_its_sphere_in_HSE06": {"s": 0.003, "p": 0.099}, "isotropic_a_MHz": {"HSE06": -17.3, "DD-PBE0": -16.4, "r²SCAN": -25.8, "PBEsol": -7.64, "PBEsol on the mesh": -7.83}, "core's_part_of_a_in_HSE06_MHz": 18.8, "axial_b_MHz": {"HSE06": -25.3, "DD-PBE0": -25.3, "r²SCAN": -25.1, "PBEsol": -25.1, "PBEsol on the mesh": -24.8}, "principal_values_in_HSE06_MHz": [-68.0, 9.71, 6.46], "axis_of_b_in_HSE06": "1.00 0.00 0.00", "quadrupole_coupling_eQVzz/h_MHz": {"HSE06": -11.4, "DD-PBE0": -11.4, "r²SCAN": -11.2, "PBEsol": -10.4, "PBEsol on the mesh": -10.3}, "η_in_HSE06": 0.08}, {"nucleus": "⁶⁷Zn", "count": 1, "place_Å": "0.00 -1.42 1.37", "from_the_nearest_atom_with_the_most_spin_Å": 1.97, "neighbours": "3 O at 1.89 to 1.96 Å and 1 N at 1.97 Å", "spin_on_each_atom": {"HSE06": 0.0, "DD-PBE0": 0.001, "r²SCAN": 0.001, "PBEsol": 0.005, "PBEsol on the mesh": 0.005}, "spin_in_its_sphere_in_HSE06": {"s": -0.004, "p": -0.006, "d": 0.006}, "isotropic_a_MHz": {"HSE06": -13.6, "DD-PBE0": -13.3, "r²SCAN": -14.6, "PBEsol": -11.3, "PBEsol on the mesh": -11.0}, "axial_b_MHz": {"HSE06": 0.7, "DD-PBE0": 0.71, "r²SCAN": 0.82, "PBEsol": 0.76, "PBEsol on the mesh": 0.78}, "principal_values_in_HSE06_MHz": [-14.5, -14.0, -12.2], "axis_of_b_in_HSE06": "1.00 0.00 0.00", "quadrupole_coupling_eQVzz/h_MHz": {"HSE06": 22.5, "DD-PBE0": 22.5, "r²SCAN": 22.1, "PBEsol": 21.6, "PBEsol on the mesh": 21.2}, "η_in_HSE06": 0.35}, {"nucleus": "⁶⁷Zn", "count": 2, "place_Å": "-1.74 2.00 1.15", "from_the_nearest_atom_with_the_most_spin_Å": 2.88, "neighbours": "4 O at 1.93 to 2.15 Å", "spin_on_each_atom": {"HSE06": 0.007, "DD-PBE0": 0.007, "r²SCAN": 0.009, "PBEsol": 0.012, "PBEsol on the mesh": 0.012}, "spin_in_its_sphere_in_HSE06": {"s": 0.002, "p": 0.003, "d": 0.003}, "isotropic_a_MHz": {"HSE06": 6.68, "DD-PBE0": 6.97, "r²SCAN": 8.94, "PBEsol": 11.1, "PBEsol on the mesh": 12.1}, "axial_b_MHz": {"HSE06": 1.0, "DD-PBE0": 1.02, "r²SCAN": 1.13, "PBEsol": 1.37, "PBEsol on the mesh": 1.36}, "principal_values_in_HSE06_MHz": [8.68, 6.06, 5.31], "axis_of_b_in_HSE06": "0.74 -0.30 -0.60", "quadrupole_coupling_eQVzz/h_MHz": {"HSE06": 27.9, "DD-PBE0": 28.0, "r²SCAN": 27.5, "PBEsol": 27.5, "PBEsol on the mesh": 27.3}, "η_in_HSE06": 0.13}, {"nucleus": "¹⁷O", "count": 2, "place_Å": "1.70 -2.02 0.60", "from_the_nearest_atom_with_the_most_spin_Å": 2.71, "neighbours": "4 Zn at 1.93 to 1.97 Å", "spin_on_each_atom": {"HSE06": 0.007, "DD-PBE0": 0.007, "r²SCAN": 0.007, "PBEsol": 0.009, "PBEsol on the mesh": 0.009}, "spin_in_its_sphere_in_HSE06": {"p": 0.005}, "isotropic_a_MHz": {"HSE06": -2.36, "DD-PBE0": -2.36, "r²SCAN": -2.6, "PBEsol": -2.75, "PBEsol on the mesh": -2.74}, "core's_part_of_a_in_HSE06_MHz": 0.82, "axial_b_MHz": {"HSE06": -1.44, "DD-PBE0": -1.45, "r²SCAN": -1.59, "PBEsol": -1.6, "PBEsol on the mesh": -1.55}, "principal_values_in_HSE06_MHz": [-5.25, -0.99, -0.84], "axis_of_b_in_HSE06": "-0.45 0.87 0.19", "quadrupole_coupling_eQVzz/h_MHz": {"HSE06": -1.88, "DD-PBE0": -1.88, "r²SCAN": -1.84, "PBEsol": -1.84, "PBEsol on the mesh": -1.88}, "η_in_HSE06": 0.97}, {"nucleus": "⁶⁷Zn", "count": 2, "place_Å": "1.77 -1.92 -1.32", "from_the_nearest_atom_with_the_most_spin_Å": 2.92, "neighbours": "3 O at 1.92 to 1.93 Å", "spin_on_each_atom": {"HSE06": 0.005, "DD-PBE0": 0.005, "r²SCAN": 0.006, "PBEsol": 0.008, "PBEsol on the mesh": 0.008}, "spin_in_its_sphere_in_HSE06": {"s": 0.001, "p": 0.002, "d": 0.001}, "isotropic_a_MHz": {"HSE06": 3.94, "DD-PBE0": 4.13, "r²SCAN": 5.64, "PBEsol": 7.1, "PBEsol on the mesh": 7.86}, "axial_b_MHz": {"HSE06": 0.56, "DD-PBE0": 0.58, "r²SCAN": 0.64, "PBEsol": 0.82, "PBEsol on the mesh": 0.83}, "principal_values_in_HSE06_MHz": [5.05, 3.46, 3.31], "axis_of_b_in_HSE06": "0.75 -0.64 0.16", "quadrupole_coupling_eQVzz/h_MHz": {"HSE06": 34.5, "DD-PBE0": 34.5, "r²SCAN": 33.8, "PBEsol": 33.8, "PBEsol on the mesh": 33.5}, "η_in_HSE06": 0.12}, {"nucleus": "¹⁷O", "count": 2, "place_Å": "1.63 3.80 0.49", "from_the_nearest_atom_with_the_most_spin_Å": 4.17, "neighbours": "4 Zn at 1.93 to 1.98 Å", "spin_on_each_atom": {"HSE06": 0.004, "DD-PBE0": 0.004, "r²SCAN": 0.004, "PBEsol": 0.006, "PBEsol on the mesh": 0.006}, "spin_in_its_sphere_in_HSE06": {"p": 0.003}, "isotropic_a_MHz": {"HSE06": -2.43, "DD-PBE0": -2.49, "r²SCAN": -3.12, "PBEsol": -3.47, "PBEsol on the mesh": -4.0}, "core's_part_of_a_in_HSE06_MHz": 0.47, "axial_b_MHz": {"HSE06": -0.74, "DD-PBE0": -0.76, "r²SCAN": -0.86, "PBEsol": -1.04, "PBEsol on the mesh": -0.99}, "principal_values_in_HSE06_MHz": [-3.92, -1.72, -1.66], "axis_of_b_in_HSE06": "0.27 0.96 0.05", "quadrupole_coupling_eQVzz/h_MHz": {"HSE06": -0.38, "DD-PBE0": -0.38, "r²SCAN": -0.35, "PBEsol": -0.37, "PBEsol on the mesh": -0.37}, "η_in_HSE06": 0.99}], "agreement_between_methods": {"about": "Each is against HSE06. The overlap is 1 − Σ|s − s′|/Σ(|s| + |s′|) over all atoms, and is 1 where their spins are the same. The counts and the mean are over the shells above that have a principal value of 5 MHz or more in HSE06, and the mean is of the changes' sizes, in the principal value whose axis lies nearest to that of HSE06's largest. DD-PBE0 has nearly HSE06's share of exact exchange in this host, so their agreement is little test.", "DD-PBE0": {"overlap_of_the_atoms'_spins": 1.0, "shells_with_the_same_sign_of_a": "7 of 7", "same_strongest_shell": true, "mean_change_in_the_largest_principal_value_percent": 2}, "r²SCAN": {"overlap_of_the_atoms'_spins": 0.98, "shells_with_the_same_sign_of_a": "7 of 7", "same_strongest_shell": true, "mean_change_in_the_largest_principal_value_percent": 17}, "PBEsol": {"overlap_of_the_atoms'_spins": 0.94, "shells_with_the_same_sign_of_a": "7 of 7", "same_strongest_shell": true, "mean_change_in_the_largest_principal_value_percent": 30}}, "host_crystal": {"space_group": "P6_3mc", "primitive_cell_Å": ["3.2354 0.0000 0.0000", "-1.6177 2.8020 0.0000", "0.0000 0.0000 5.2115"], "supercell_matrix": [[2, 4, -1], [1, -3, -1], [-4, -3, -1]], "nearest_image_Å": 12.4}, "run_times": ["a rough start in PBEsol or PBEsol+U, an HSE06 relaxation, and the couplings in HSE06 and then in the three other methods, and in PBEsol on a mesh, in VASP (141 atoms): 7,514 s on 32 vCPUs (Intel Xeon)."]}